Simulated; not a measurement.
{"formula": "LaRh6Ge3Sb", "space_group": "P-6m2", "property": "relaxed structure and formation energy", "method": {"name": "r²SCAN", "program": "dft", "known_error": "On alloys and other crystals with few anions or none in our tests, it missed measured formation enthalpies by 0.05 eV per atom and volumes by 1.5% on average. Its competing phases and elements may have used any of our builds. Put on one zero, their energies agreed within 0.13 meV per atom in nine of ten, but about one magnetic run in fifty ended in another state."}, "notes": ["A learned potential took the relaxation's first steps, and DFT finished it. No distortion of lower symmetry was looked for, except any that an order of spins or orbitals brings, so the crystal may be unstable against one.", "The values with spin–orbit coupling rest on a further run, with no atom moved. All the others leave it out.", "The hull is built from a list of measured and predicted phases of these elements, in the same method. Most of those were relaxed by a learned potential and then loosely by DFT, which in a few left the potential's cell as it was.", "In our tests the cohesive energies of 22 transition metals missed by 0.4 eV per atom on average, and a compound carries its elements' errors in proportion.", "The states at the Fermi level are averaged over about 0.1 eV.", "A label such as Rh1 counts that element's sites, in the structure's order.", "Our list of phases has no other structure of this formula, so none was compared."], "structure": {"cell": {"a": 7.306, "c": 3.924}, "sites": [["La", "1a", 0, 0, 0], ["Rh", "3j", 0.5376, 0.4624, 0], ["Rh", "3k", 0.1953, 0.8047, 0.5], ["Ge", "3k", 0.8006, 0.1994, 0.5], ["Sb", "1c", "1/3", "2/3", 0]], "relaxed_in": "r²SCAN", "before_relaxation": {"source": "a calculated one from the Open Quantum Materials Database", "space_group": "P-6m2", "cell": {"a": 7.365, "c": 3.949}, "sites": [["La", "1a", 0, 0, 0], ["Rh", "3j", 0.5378, 0.4622, 0], ["Rh", "3k", 0.1949, 0.8051, 0.5], ["Ge", "3k", 0.801, 0.199, 0.5], ["Sb", "1c", "1/3", "2/3", 0]]}}, "values": {"formation_energy_eV_per_atom": -0.733, "energy_above_hull_meV_per_atom": 21, "cohesive_energy_eV_per_atom": 5.35, "band_gap_eV": 0.0, "states_at_fermi_level_per_eV_per_atom": 0.4, "unenhanced_sommerfeld_coefficient_mJ_per_K2_per_mol_of_atoms": 0.95, "density_g_per_cm3": 10.04, "volume_Å3_per_atom": 16.49, "magnetic_order": "none", "formation_energy_with_spin_orbit_eV_per_atom": -0.729, "band_gap_with_spin_orbit_eV": 0.0, "states_at_fermi_level_with_spin_orbit_per_eV_per_atom": 0.4, "dimensions_of_bonding": 3, "is_polar": false, "nearest_neighbours_Å": {"Rh–Ge": 2.5, "Rh–Sb": 2.58, "La–Rh": 3.16}, "neighbours": {"La": "6 Rh at 3.16 Å, 6 Ge at 3.20 Å and 2 La at 3.92 Å [6 more Rh at 3.68 Å]", "Rh1": "4 Ge at 2.57 Å, 1 Sb at 2.58 Å and 6 Rh (2 at 2.83 and 4 at 3.01 Å)", "Rh2": "2 Ge at 2.50 Å, 2 Sb at 2.63 Å, 6 Rh (4 at 3.01 and 2 at 3.03 Å) and 2 La at 3.16 Å", "Ge": "6 Rh (2 at 2.50 and 4 at 2.57 Å), 2 Ge at 2.94 Å and 2 La at 3.20 Å", "Sb": "9 Rh (3 at 2.58 and 6 at 2.63 Å) [tricapped trigonal prism]"}, "shortest_distances_of_other_pairs_Å": {"Sb–Sb": 3.92}, "lowest_mixture_of_other_formulas": [{"formula": "LaRh6Ge4", "space_group": "P-6m2", "share_of_atoms": 0.75, "formation_energy_eV_per_atom": -0.785, "structure_is_from": "the Materials Project"}, {"formula": "LaRh6Sb4", "space_group": "P-6m2", "share_of_atoms": 0.25, "formation_energy_eV_per_atom": -0.661, "structure_is_from": "OQMD"}], "energy_above_that_mixture_meV_per_atom": 21}, "notes_on_the_results": {"notes": ["The formation energy is relative to double hcp La, fcc Rh, diamond Ge and rhombohedral Sb.", "No lower state came from starting with parallel spins."]}, "run_times": {"relaxation_and_ground_state": ["The learned potential PET-MAD, first guess at the structure, which DFT may not use (11 atoms): 16 s on 4 vCPUs (AMD EPYC).", "r²SCAN single point, 5 runs (11 atoms): from 14 s (225 k-points, light settings) to 33 s (637 k-points) on 4 vCPUs (AMD EPYC), summing to 1.9 min.", "r²SCAN relaxation (11 atoms, 250 k-points, 4 steps): 13 s on 16 vCPUs (AMD EPYC).", "r²SCAN single point with band energies (11 atoms, 360 k-points, bands at 128 k-points): 13 s on 16 vCPUs (AMD EPYC).", "r²SCAN single point with density of states (11 atoms, 128 k-points, 1,024-point k-mesh for the density of states): 27 s on 4 vCPUs (AMD EPYC).", "r²SCAN+SOC single point with density of states (11 atoms, 128 k-points, 1,024-point k-mesh for the density of states): 29 s on 16 vCPUs (AMD EPYC).", "Together these used 25 vCPU-minutes."]}}